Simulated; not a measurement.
{"material": "amorphous SiO₂/largely crystalline HfO₂ with an oxide layer of 75% La and 25% Al", "family": "dipole layers between amorphous silica and largely crystalline hafnia", "design": {"dopant": "La", "codopant": "Al", "share": 25}, "added_cations_1e14_per_cm2": {"Al": 1.81, "La": 5.44}, "method": "Learned potentials made this structure. NEP89 quenched the two films, and PET-MAD relaxed them, and then, with every mass set to 25 u, melted the middle of the stack at 5000 K, held it at 3200 K for 4.5 ps, cooled it to 1400 K in 9 ps and then to 100 K, and relaxed it. r²SCAN at 500 eV (PAW, Γ point, dipole correction) then relaxed it for up to 12 steps, towards 0.12 eV/Å. Atoms tagged 0 stayed where the potentials put them, and those tagged 2 moved as one body. The undoped stacks' and crystalline oxides' values were calculated beforehand in the DFT code, with the same PAW files. A threshold shift is the vacuum step of a blank, which is the same stack with a layer of HfO₂, less this stack's.", "check_against_measurements": "This method missed its check: for six elements, differences between mean shifts were 0.32 V off, where 0.25 was allowed and predicting no change gives 0.44. That supports a large change's direction, and not its size. The other quantities are unchecked. Measured with Al alone, in other stacks: +40 mV for each 10¹⁴/cm² (Suarez-Segovia et al., IEEE Electron Device Letters), and +0.12 V for 0.56 nm of its oxide (Zheng et al., IEEE Transactions on Electron Devices, 2022).", "limits": "There is no silicon channel, gate metal or fixed charge, and the layer was put at the interface by hand. The potentials have no explicit long-range electrostatics. PET-MAD's energies favour large dipoles more than r²SCAN's do, so it probably exaggerates differences between layers. The slab's free faces can set its gap. The melt's height is fixed by an assumed volume for each oxide, which the added thickness mostly repeats.", "note": "This is one small glass. Its step scatters from glass to glass by 0.6 to 1.2 V, depending on the layer, so only the mean of many is a prediction. A state's shares are as the DFT code divides it among the atoms, and another division would give other shares.", "zero_of_the_shifts": "The blank only adds HfO₂ to HfO₂, which should shift nothing, yet its vacuum step lies 0.26 ± 0.05 V from that of the stack with no layer, for an unknown cause. So the zero of these shifts is unsure by about that much, and those from the blank were mostly more negative than the measured ones.", "threshold_shift_of_all_cells_V": {"mean": -0.486, "standard_error": 0.073, "cells": 128, "mean_from_the_stack_with_no_layer": -0.221}, "r2SCAN": {"vacuum_step_hafnia_less_silica_eV": -0.495, "slab_gap_eV": 3.549, "highest_filled_state_shares": {"O": 0.96, "Si": 0.0, "Hf": 0.04, "La": 0.0, "Al": 0.0}, "lowest_empty_state_shares": {"O": 0.51, "Si": 0.47, "Hf": 0.0, "La": 0.02, "Al": 0.0}, "threshold_shift_V": -0.998, "largest_force_left_eV_per_angstrom": 0.057, "dopants": {"Al": {"effective_coordination_number": 3.98, "oxygen_bond_angstrom": 1.769, "share_of_its_oxygens_on_Si": 0.62, "share_of_its_oxygens_on_Hf": 0.38}, "La": {"effective_coordination_number": 5.13, "oxygen_bond_angstrom": 2.406, "share_of_its_oxygens_on_Si": 0.48, "share_of_its_oxygens_on_Hf": 0.59}}, "Si_O_Si_bridges": 40, "oxygens_on_one_Si": 15, "O_O_bonds": 0}, "HSE06_on_that_structure": {"vacuum_step_hafnia_less_silica_eV": -0.572, "slab_gap_eV": 4.631}, "structure_from_the_learned_potentials": {"cell_angstrom": [10.5, 10.5, 29.0], "elements": "O Si Si O O Si Si O O Si O O Si O O O O O Si O O O O O O O O O Si O O Si O O O Si Si O O O Si O O O Si O O Si O O Si Si Si O Si O O O O Si O O Si Si Si O Si Si O O O O Hf Hf O Hf Hf O O O Hf Hf O O O O O O O O O O Hf O O O Hf Hf Hf O O O O O O Hf O Hf O O O O O O O O O Hf Hf Hf O O O Hf O O O Hf O O Hf Hf Hf O O Hf O O Hf O O Hf O Hf O O O O La O La La La O La Al O Al O La O O O O", "tags": "10001011111010010011000010101010111011110000100001011100011010100010011012111211221212221212222112122111222112121122222121111112121121222211112211111111111111111111", "positions_angstrom": [[0.294, 2.406, 9.992], [2.773, 7.508, 5.952], [5.548, 6.995, 6.756], [3.584, 1.217, 7.697], [2.756, 1.9, 10.04], [3.217, 6.475, 8.462], [9.717, 5.623, 10.493], [1.94, 4.199, 11.177], [4.338, 10.34, 10.126], [4.494, 10.062, 11.742], [8.358, 2.489, 9.054], [2.497, 7.604, 7.551], [6.594, 5.919, 14.124], [8.548, 8.969, 5.794], [0.393, 4.509, 6.531], [3.108, 2.372, 14.482], [6.854, 7.806, 7.268], [10.115, 5.268, 8.894], [4.01, 1.232, 9.295], [5.717, 5.046, 15.193], [9.142, 8.653, 8.364], [6.147, 5.694, 5.994], [2.276, 0.732, 5.564], [8.913, 0.657, 7.331], [0.255, 6.222, 11.555], [10.33, 0.14, 5.187], [1.43, 2.014, 12.365], [8.212, 4.478, 7.238], [1.616, 2.617, 10.88], [4.796, 1.503, 5.414], [8.394, 6.582, 10.59], [2.027, 4.667, 6.484], [2.8, 6.6, 10.005], [8.78, 1.614, 11.585], [5.289, 2.159, 9.645], [0.05, 9.358, 8.785], [5.512, 3.747, 9.443], [5.687, 6.952, 11.117], [3.672, 0.675, 12.564], [3.895, 8.597, 12.15], [6.69, 4.342, 6.695], [7.545, 0.778, 5.071], [4.416, 7.71, 5.8], [2.776, 3.269, 6.075], [9.234, 2.604, 10.403], [5.593, 3.934, 7.837], [2.401, 5.958, 5.516], [9.656, 5.201, 7.346], [9.346, 6.672, 6.735], [6.782, 4.345, 10.148], [8.824, 0.057, 5.799], [3.106, 5.284, 10.921], [2.476, 1.362, 13.438], [0.225, 9.636, 10.271], [1.202, 10.078, 5.892], [2.55, 5.073, 7.972], [4.798, 6.534, 8.116], [1.587, 0.15, 14.123], [4.249, 4.487, 10.142], [6.364, 1.635, 5.828], [0.048, 9.377, 15.596], [6.475, 1.238, 7.41], [10.438, 10.289, 14.253], [3.366, 1.736, 6.181], [7.773, 1.135, 8.393], [0.888, 9.844, 7.482], [4.678, 7.191, 12.333], [8.456, 7.984, 7.06], [6.737, 3.186, 5.583], [3.506, 5.975, 12.367], [7.567, 0.034, 9.519], [1.851, 8.677, 5.298], [4.595, 4.36, 19.395], [4.538, 2.199, 23.503], [1.504, 1.821, 19.567], [7.963, 9.024, 19.792], [0.438, 0.44, 18.551], [2.787, 1.05, 23.928], [6.39, 1.204, 17.057], [7.416, 9.894, 15.232], [2.784, 10.116, 22.4], [6.29, 10.114, 22.398], [6.672, 1.761, 14.317], [4.537, 3.452, 21.922], [9.556, 1.3, 17.58], [6.29, 8.742, 23.868], [9.788, 8.741, 23.88], [8.048, 8.704, 21.917], [6.41, 4.768, 20.178], [2.785, 6.303, 23.929], [9.497, 7.394, 19.742], [4.538, 0.727, 22.113], [9.785, 4.861, 22.404], [8.037, 5.979, 22.109], [6.288, 1.05, 23.927], [4.492, 2.389, 19.126], [8.134, 5.791, 19.59], [4.537, 7.449, 23.5], [0.922, 8.15, 19.941], [1.029, 8.703, 21.917], [8.04, 3.454, 21.92], [10.411, 4.218, 14.404], [6.811, 7.389, 19.708], [4.398, 9.483, 18.208], [1.036, 0.73, 22.111], [2.784, 4.862, 22.407], [4.536, 5.976, 22.114], [9.829, 4.618, 16.411], [8.489, 5.612, 17.665], [6.289, 3.491, 23.875], [2.274, 0.65, 17.448], [8.039, 0.73, 22.108], [9.926, 10.001, 20.151], [9.796, 4.71, 20.261], [1.036, 3.452, 21.924], [2.783, 8.742, 23.868], [6.287, 6.301, 23.927], [8.039, 2.197, 23.502], [6.287, 4.863, 22.404], [4.747, 6.253, 16.647], [4.538, 8.702, 21.917], [2.73, 4.623, 20.184], [2.741, 9.964, 20.306], [3.46, 0.771, 19.022], [6.142, 7.686, 16.586], [8.35, 3.248, 15.893], [0.93, 8.989, 18.151], [8.039, 7.449, 23.5], [0.597, 4.027, 17.792], [9.783, 3.489, 23.878], [6.001, 9.677, 16.875], [1.007, 3.756, 19.701], [1.034, 7.45, 23.501], [7.87, 9.474, 17.851], [9.784, 6.298, 23.929], [9.787, 10.111, 22.402], [9.787, 1.046, 23.929], [1.035, 5.978, 22.113], [4.597, 8.142, 19.827], [4.646, 6.447, 18.686], [9.252, 4.116, 11.087], [8.203, 1.279, 16.145], [2.787, 3.492, 23.879], [1.036, 2.196, 23.506], [8.028, 6.363, 14.662], [4.797, 10.217, 15.28], [4.457, 4.34, 17.376], [2.708, 7.411, 19.982], [8.404, 9.544, 11.314], [6.017, 10.094, 12.405], [0.976, 5.989, 13.731], [8.533, 3.136, 13.421], [8.775, 7.845, 16.24], [9.571, 1.132, 14.544], [4.959, 2.697, 15.79], [6.943, 5.744, 11.121], [9.854, 9.413, 13.054], [6.15, 0.079, 14.135], [6.177, 9.825, 20.279], [2.405, 9.182, 16.117], [0.088, 6.4, 15.843], [3.157, 7.027, 15.846], [5.541, 7.14, 13.71], [6.907, 5.047, 12.771]]}, "structure_after_r2SCAN": {"cell_angstrom": [10.5, 10.5, 29.0], "elements": "O Si Si O O Si Si O O Si O O Si O O O O O Si O O O O O O O O O Si O O Si O O O Si Si O O O Si O O O Si O O Si O O Si Si Si O Si O O O O Si O O Si Si Si O Si Si O O O O Hf Hf O Hf Hf O O O Hf Hf O O O O O O O O O O Hf O O O Hf Hf Hf O O O O O O Hf O Hf O O O O O O O O O Hf Hf Hf O O O Hf O O O Hf O O Hf Hf Hf O O Hf O O Hf O O Hf O Hf O O O O La O La La La O La Al O Al O La O O O O", "tags": "10001011111010010011000010101010111011110000100001011100011010100010011012111211221212221212222112122111222112121122222121111112121121222211112211111111111111111111", "positions_angstrom": [[0.247, 2.45, 9.906], [2.773, 7.508, 5.952], [5.548, 6.995, 6.756], [3.584, 1.217, 7.697], [2.718, 1.949, 9.994], [3.217, 6.475, 8.462], [9.716, 5.642, 10.496], [1.918, 4.204, 11.153], [4.254, 10.353, 10.09], [4.372, 10.08, 11.704], [8.315, 2.505, 9.036], [2.497, 7.604, 7.551], [6.449, 5.955, 14.089], [8.548, 8.969, 5.794], [0.393, 4.509, 6.531], [2.931, 2.451, 14.367], [6.854, 7.806, 7.268], [10.115, 5.268, 8.894], [3.979, 1.26, 9.291], [5.46, 5.135, 15.09], [9.142, 8.653, 8.364], [6.147, 5.694, 5.994], [2.276, 0.732, 5.564], [8.913, 0.657, 7.331], [0.27, 6.24, 11.536], [10.33, 0.14, 5.187], [1.29, 2.006, 12.271], [8.212, 4.478, 7.238], [1.557, 2.642, 10.816], [4.796, 1.503, 5.414], [8.386, 6.597, 10.581], [2.027, 4.667, 6.484], [2.784, 6.605, 9.996], [8.73, 1.64, 11.543], [5.268, 2.168, 9.66], [0.05, 9.358, 8.785], [5.498, 3.754, 9.444], [5.662, 7.012, 11.035], [3.503, 0.657, 12.522], [3.798, 8.597, 12.063], [6.69, 4.342, 6.695], [7.545, 0.778, 5.071], [4.416, 7.71, 5.8], [2.776, 3.269, 6.075], [9.204, 2.634, 10.378], [5.593, 3.934, 7.837], [2.401, 5.958, 5.516], [9.656, 5.201, 7.346], [9.346, 6.672, 6.735], [6.765, 4.373, 10.133], [8.824, 0.057, 5.799], [3.083, 5.283, 10.907], [2.317, 1.384, 13.372], [0.194, 9.669, 10.269], [1.202, 10.078, 5.892], [2.55, 5.073, 7.972], [4.798, 6.534, 8.116], [1.398, 0.22, 14.1], [4.228, 4.498, 10.118], [6.364, 1.635, 5.828], [-0.191, 9.6, 15.664], [6.475, 1.238, 7.41], [10.245, 10.422, 14.266], [3.366, 1.736, 6.181], [7.773, 1.135, 8.393], [0.888, 9.844, 7.482], [4.643, 7.232, 12.251], [8.456, 7.984, 7.06], [6.737, 3.186, 5.583], [3.53, 5.971, 12.335], [7.54, 0.025, 9.495], [1.851, 8.677, 5.298], [4.285, 4.506, 19.296], [4.22, 2.386, 23.396], [1.227, 1.999, 19.442], [7.674, 9.196, 19.703], [0.193, 0.568, 18.48], [2.469, 1.237, 23.82], [6.142, 1.311, 16.99], [7.205, 10.006, 15.177], [2.467, 10.303, 22.292], [5.973, 10.301, 22.291], [6.477, 1.863, 14.232], [4.22, 3.638, 21.814], [9.295, 1.458, 17.572], [5.972, 8.929, 23.761], [9.47, 8.928, 23.772], [7.731, 8.89, 21.809], [6.093, 4.947, 20.072], [2.468, 6.49, 23.821], [9.166, 7.571, 19.66], [4.22, 0.914, 22.005], [9.468, 5.048, 22.297], [7.72, 6.166, 22.001], [5.971, 1.236, 23.819], [4.219, 2.536, 19.04], [7.833, 5.954, 19.5], [4.22, 7.636, 23.393], [0.642, 8.273, 19.871], [0.712, 8.89, 21.809], [7.722, 3.64, 21.812], [10.221, 4.317, 14.387], [6.489, 7.569, 19.614], [4.112, 9.59, 18.11], [0.719, 0.917, 22.004], [2.467, 5.049, 22.299], [4.219, 6.163, 22.006], [9.526, 4.794, 16.313], [8.21, 5.798, 17.586], [5.972, 3.678, 23.767], [2.039, 0.766, 17.363], [7.722, 0.917, 22.001], [9.635, 10.162, 20.055], [9.485, 4.885, 20.162], [0.719, 3.639, 21.817], [2.466, 8.929, 23.761], [5.97, 6.488, 23.82], [7.722, 2.384, 23.394], [5.97, 5.05, 22.296], [4.491, 6.349, 16.531], [4.221, 8.888, 21.809], [2.408, 4.782, 20.06], [2.376, 10.158, 20.198], [3.208, 0.906, 18.936], [5.87, 7.795, 16.479], [8.093, 3.354, 15.836], [0.676, 9.095, 18.088], [7.722, 7.636, 23.392], [0.297, 4.22, 17.691], [9.466, 3.676, 23.77], [5.741, 9.778, 16.8], [0.694, 3.911, 19.595], [0.716, 7.637, 23.393], [7.607, 9.61, 17.756], [9.467, 6.484, 23.821], [9.47, 10.298, 22.294], [9.47, 1.233, 23.822], [0.718, 6.165, 22.005], [4.348, 8.261, 19.737], [4.324, 6.588, 18.562], [9.233, 4.139, 11.074], [7.973, 1.391, 16.121], [2.47, 3.679, 23.772], [0.719, 2.383, 23.399], [7.867, 6.304, 14.728], [4.586, 10.334, 15.194], [4.214, 4.456, 17.276], [2.441, 7.58, 19.945], [8.326, 9.557, 11.312], [5.885, 10.147, 12.361], [0.978, 6.009, 13.792], [8.381, 3.192, 13.371], [8.545, 7.991, 16.165], [9.378, 1.267, 14.511], [4.756, 2.797, 15.712], [6.907, 5.791, 11.08], [9.666, 9.468, 13.123], [5.961, 0.183, 14.073], [5.871, 10.005, 20.158], [2.148, 9.248, 16.122], [-0.106, 6.563, 15.767], [2.917, 7.081, 15.635], [5.522, 7.249, 13.618], [6.799, 5.108, 12.728]]}, "run_times": ["melt and quench of 2 cells with the learned potential PET-MAD, 64 runs (164 atoms): 2,437 to 4,564 s each on 4 vCPUs (AMD EPYC, Intel Xeon).", "r²SCAN relaxation, 128 runs (164 atoms): 139 to 1,220 s each on 16 vCPUs (AMD EPYC, Intel Xeon).", "HSE06 single point, 4 runs (164 atoms): 522 to 1,167 s each on 16 vCPUs (AMD EPYC, Intel Xeon)."]}